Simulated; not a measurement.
{"formula": "CrAm2TaO6", "space_group": "C2/m", "property": "orbital make-up of the electronic states", "method": {"name": "r²SCAN+U (U = 1 eV on Cr), with Löwdin's projections of the states", "program": "our DFT code", "known_error": "In our tests on eleven compounds of Cr to Ni, VASP's U, which acts on other orbitals than our DFT code's, gave the d states 1 to 9 points more of the valence edge, in one made the lowest empty state another band's, and moved the d states' centre up by up to 0.4 eV and the anion's p down by up to 0.6 in the five where those were compared, while another choice of orbitals often changes a share by 10 to 60% of itself."}, "notes": ["Our DFT code projects the states on free atoms' orbitals, made orthogonal by Löwdin's method, and our own script averages over energy, so counts and shares are approximate.", "A shell's centre is the mean energy of the middle 80% of its filled states, over all its element's atoms, and its marks are the means around their 10% and 90% points. Its count includes its share of the bonds, so a formally empty shell has one too.", "What a shell has below the lowest energy that is counted, as in the 2s bands of N, O and F, is left out, so its count can be short.", "Energies are from the Fermi level, and states are counted down to −12 eV. A shell may have gaps between its marks, so its centre is a mean and needn't be a level. Weight in a distant band can pull a mark far out, and the centre too.", "The U lowers the filled states of the shell that it acts on and raises the empty ones, so these figures depend on its size.", "In reality the 5f states of Am are much changed by spin–orbit coupling and by correlation, which are left out, so their figures are only a rough guide.", "Densities of states are of both spins, and are converged to about 5%, except beside narrow peaks and in dips. Those at the Fermi level are averaged over about 0.1 eV, so beside a steep edge they take in its tail.", "The rest of the states lies in shells that aren't named, such as most elements' outer s, or in no orbital, as between the atoms. Most metals' empty p shells aren't projected on, so their neighbours' counts and shares take in part of that weight.", "The d shell of Am is wide enough to take in part of the neighbours' states, so its weight in the filled states and at the Fermi level can be too high.", "These states are calculated without spin–orbit coupling, which would split Ta 5d.", "The remaining notes are on the crystal's structure and ground state.", "Nearly all the compounds of Am from which the hull is built are copies of like elements' compounds, so a missing competing phase is likelier than usual.", "A partly filled 5f shell has several states in r²SCAN, and a calculation can end in one that is up to 0.1 eV per atom above the lowest, with another gap and another ranking of the magnetic orders. In our tests against measurement, r²SCAN bound trivalent americium too weakly, by about 0.8 eV for each Am atom, and tetravalent by 0.4. So it can make americium divalent where it really isn't.", "The ground state's moments on americium are the spins alone, without the orbital moments that spin–orbit coupling brings. In trivalent americium, the usual kind, the orbital moment cancels the spin, so americium may really have no moment.", "r²SCAN puts the filled 5f levels of americium too high and the empty ones too low, which can close a gap, and then makes its magnetic order unreliable.", "r²SCAN+U can choose the wrong magnetic order, or give one to a crystal that really has none."], "caution": "Some of these results are doubtful; see the notes after them.", "values": {"filled_shells": {"Cr 3d": {"electrons_per_atom": 4.1, "centre_eV": -4.69, "lower_mark_eV": -7.7, "upper_mark_eV": -2.6}, "Am 6d": {"electrons_per_atom": 0.9, "centre_eV": -6.23, "lower_mark_eV": -8.1, "upper_mark_eV": -2.7}, "Am 5f": {"electrons_per_atom": 6.8, "centre_eV": -0.36, "lower_mark_eV": -0.9, "upper_mark_eV": -0.1}, "Ta 5d": {"electrons_per_atom": 2.5, "centre_eV": -7.07, "lower_mark_eV": -8.3, "upper_mark_eV": -2.5}, "O 2p": {"electrons_per_atom": 4.9, "centre_eV": -6.03, "lower_mark_eV": -8.1, "upper_mark_eV": -4.3}}, "states_at_the_fermi_level_per_eV_per_atom": 0.077, "mean_states_per_eV_per_atom_in_ranges_from_the_fermi_level": {"−1.5 to 0 eV": 0.93, "−0.3 to 0 eV": null, "0 to 0.3 eV": null, "0 to 1.5 eV": 0.35}, "shares_at_the_fermi_level_percent": {"Am 5f": 91, "O 2p": 6, "Am 6d": 1, "Ta 5d": 1, "Cr 3d": 1, "the rest": 1}, "states_at_the_fermi_level_per_eV_per_atom_of_its_element": {"Cr 3d": 0.006, "Am 6d": 0.004, "Am 5f": 0.35, "Ta 5d": 0.007, "O 2p": 0.007}}, "structure": {"cell": {"a": 9.639, "b": 5.553, "c": 5.616, "beta": 125.51}, "sites": [["Cr", "2a", 0, 0, 0], ["Am", "4i", 0.2513, 0, 0.7591], ["Ta", "2d", 0, 0.5, 0.5], ["O", "4i", 0.2497, 0, 0.3143], ["O", "8j", 0.0347, 0.2493, 0.7849]], "relaxed_in": "r²SCAN+U (U = 1 eV on Cr)", "starting_structure": "a guess, made by putting other elements into another crystal's structure, with its cell estimated from like compounds, by learned potentials and a fit to DFT's volumes"}, "ground_state": {"method": "r²SCAN+U", "program": "our DFT code", "energy_above_hull_meV_per_atom": 31, "magnetic_order": "ferrimagnetic"}, "notes_on_the_results": {"notes": ["No mean is given from −0.3 to 0 eV or from 0 to 0.3 eV, since so many states lie near the range's far end that the table's steps of 0.05 eV, with a slight error in the Fermi level, could change it by over a tenth.", "Averaged over about 0.1 eV, the curve that gives the ranges' means has 0.419 at its own Fermi level, so the figures at the Fermi level depend much on how the states are smeared and sampled.", "Within 1.5 eV of the Fermi level the density of states, per eV and atom and averaged over about 0.1 eV, is highest (2.98) at −0.35 eV. It stays above half of that from −0.58 to −0.12 eV. Unaveraged, it is under 0.002, as in a gap or a very light band, from about −2.59 to −0.99 eV.", "The remaining notes are on the crystal's structure and ground state.", "The lowest calculated mixture of competing phases rests on the fitted energy of Cr, with which that metal's compounds are usually off by 0.1 eV for each of its atoms, and seldom by over 0.3. Alloys and other metal-rich compounds of Cr are left out in r²SCAN+U, and one of them might lower the mixture.", "The electrons with a U may settle in several states, and this is the lowest that a search found in this cell.", "The crystal comes out as a metal with its U, which suits insulators: a U favours moments, and an order of charges or orbitals that would open a gap can be missed."]}, "run_times": {"this_property": ["Our DFT code, r²SCAN+U single point with density of states (10 atoms, 8×8×8 k-mesh, 15×15×15 k-mesh for the density of states, spin-polarised): 2.3 min on 16 vCPUs (Intel Xeon)."]}}